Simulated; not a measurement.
{"formula": "Sr7H12Cl2", "space_group": "P-6", "property": "relaxed structure and formation energy", "method": {"name": "r²SCAN", "program": "dft", "known_error": "On compounds other than oxides and halides in our tests, it missed measured formation enthalpies by 0.06 eV per atom and volumes by 1.6% on average. Its competing phases and elements may have used one too. Put on one zero, their energies agreed within 0.13 meV per atom in nine of ten, but about one magnetic run in fifty ended in another state."}, "notes": ["A learned potential took the relaxation's first steps, and DFT finished it. No distortion of lower symmetry was looked for, except any that an order of spins or orbitals brings, so the crystal may be unstable against one.", "The hull is built from a list of measured and predicted phases of these elements, in the same method. Most of those were relaxed by a learned potential and then loosely by DFT, which in a few left the potential's cell as it was.", "The formation energy leaves out zero-point energy, which matters with so much hydrogen.", "A label such as Sr1 counts that element's sites, in the structure's order.", "The formation energy is relative to fcc Sr (ferromagnetic in r²SCAN, unlike the real metal; the moments lower that metal by about 8 meV per Sr atom), H₂ molecules and Cl₂ molecules.", "Our list of phases has no other structure of this formula, so none was compared.", "The gap in r²SCAN is typically 20 to 30% too narrow, by our tests."], "values": {"formation_energy_eV_per_atom": -1.0, "energy_above_hull_meV_per_atom": 0, "cohesive_energy_eV_per_atom": 3.06, "band_gap_eV": 4.42, "gap_is_direct": false, "least_direct_gap_eV": 4.44, "density_g_per_cm3": 3.42, "volume_Å3_per_atom": 16.1, "magnetic_order": "none", "dimensions_of_bonding": 3, "is_polar": false, "nearest_neighbours_Å": {"Sr–H": 2.39, "Sr–Cl": 3.11}, "neighbours": {"Sr1": "9 H (3 at 2.39 and 6 at 2.71 Å) [SrH₉ tricapped trigonal prism]", "Sr2": "7 H at 2.41 to 2.79 Å and 2 Cl at 3.11 Å (Cl–Sr–Cl 79°)", "Sr3": "7 H at 2.46 to 2.59 Å and 2 Cl at 3.14 Å (Cl–Sr–Cl 78°)", "H1": "4 Sr (1 at 2.39, 1 at 2.41 and 2 at 2.46 Å)", "H2": "4 Sr (1 at 2.49, 1 at 2.51 and 2 at 2.55 Å)", "H3": "4 Sr (2 at 2.45, 1 at 2.50 and 1 at 2.55 Å)", "H4": "5 Sr (1 at 2.59, 2 at 2.71 and 2 at 2.79 Å)", "Cl1": "6 Sr at 3.14 Å", "Cl2": "6 Sr at 3.11 Å"}, "shortest_distances_of_other_pairs_Å": {"Sr–Sr": 3.69}, "lowest_mixture_of_other_formulas": [{"formula": "SrH2", "space_group": "Pnma", "share_of_atoms": 0.714, "formation_energy_eV_per_atom": -0.661, "structure_is_from": "the Materials Project"}, {"formula": "SrHCl", "space_group": "P4/nmm", "share_of_atoms": 0.286, "formation_energy_eV_per_atom": -1.821, "structure_is_from": "the Materials Project"}], "energy_above_that_mixture_meV_per_atom": -8}, "structure": {"cell": {"a": 9.962, "c": 3.933}, "sites": [["Sr", "1a", 0, 0, 0], ["Sr", "3j", 0.4123, 0.1077, 0], ["Sr", "3k", 0.1172, 0.7174, 0.5], ["H", "3j", 0.1188, 0.2766, 0], ["H", "3j", 0.4248, 0.3652, 0], ["H", "3k", 0.0489, 0.4396, 0.5], ["H", "3k", 0.2161, 0.113, 0.5], ["Cl", "1c", "1/3", "2/3", 0], ["Cl", "1f", "2/3", "1/3", 0.5]], "relaxed_in": "r²SCAN", "before_relaxation": {"source": "a calculated one from the Materials Project", "space_group": "P-6", "cell": {"a": 9.966, "c": 3.941}, "sites": [["Sr", "1a", 0, 0, 0], ["Sr", "3j", 0.4122, 0.1078, 0], ["Sr", "3k", 0.117, 0.7174, 0.5], ["H", "3j", 0.1193, 0.2766, 0], ["H", "3j", 0.4248, 0.365, 0], ["H", "3k", 0.0492, 0.4396, 0.5], ["H", "3k", 0.2157, 0.112, 0.5], ["Cl", "1c", "1/3", "2/3", 0], ["Cl", "1f", "2/3", "1/3", 0.5]]}}, "notes_on_the_results": {"notes": ["Through its 9 H, Sr1 shares faces with 5 Sr, edges with 6 Sr, and corners with 6 Sr. Through its 7 H and 2 Cl, Sr2 shares faces with 5 Sr, edges with 6 Sr, and corners with 6 Sr. Through its 7 H and 2 Cl, Sr3 shares faces with 4 Sr, edges with 8 Sr, and corners with 4 Sr.", "The relaxed crystal is itself among the listed phases, one from the Materials Project, and the Materials Project or the COD lists a sample in its space group.", "No moments survive from a start with parallel spins.", "The band gap is indirect, from Γ to H. The least direct gap lies at a point near k = (0.07, 0.13, 0). Here k is in the reciprocal axes of the conventional cell."]}, "run_times": {"relaxation_and_ground_state": ["r²SCAN single point, 2 runs (21 atoms): 17 s (160 k-points) and 20 s (54 k-points, spin-polarised) on 4 vCPUs (AMD EPYC).", "r²SCAN relaxation (21 atoms, 54 k-points, 5 steps): 10 s on 16 vCPUs (AMD EPYC).", "r²SCAN single point with band energies, 2 runs (21 atoms, 54 k-points): 12 s (bands at 44 k-points) and 16 s (bands at 63 k-points) on 16 vCPUs (AMD EPYC).", "Together these used 13 vCPU-minutes."]}}